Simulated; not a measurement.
{"formula": "BaIn2Se4", "space_group": "Fddd", "property": "point defect", "of": {"defect": "N on Se's site", "site": ["Se", "32h", 0.0043, 0.0927, 0.2488]}, "method": {"name": "r²SCAN+rVV10 supercell at one k-point, searched from several starting structures in PBEsol, corrected for its size, and set against HSE06's band edges", "program": "VASP 6.6.1, with our DFT code for the band edges and the permittivity, and pydefect 0.10.1 for the correction", "known_error": "Twenty-four acceptors' levels were 0.26 eV from measured ones on average, and mostly too deep; formation energies were 0.5 eV off for Schottky and Frenkel pairs, nearly all in halides, and a like calculation of neutral oxygen vacancies was 0.8 eV off."}, "notes": ["N₂ is taken as no richer than at 1000 K and 1 bar, and all else is at 0 K.", "The remaining notes are on the crystal's structure and ground state.", "The gap in r²SCAN+rVV10 is typically 20 to 30% too narrow, by our tests."], "caution": "Some of these results are doubtful; see the notes after them.", "structure": {"origin_choice": 2, "cell": {"a": 13.639, "b": 22.529, "c": 22.768}, "sites": [["Ba", "8a", 0.125, 0.125, 0.125], ["Ba", "8b", 0.125, 0.125, 0.625], ["Ba", "16g", 0.125, 0.125, 0.3726], ["In", "32h", 0.0868, 0.3043, 0.2498], ["In", "32h", 0.1245, 0.2613, 0.7507], ["Se", "32h", 0.001, 0.25, 0.3372], ["Se", "32h", 0.0014, 0.2504, 0.6633], ["Se", "32h", 0.0043, 0.0927, 0.2488], ["Se", "32h", 0.0166, 0.0853, 0.7512]], "relaxed_in": "r²SCAN+rVV10", "starting_structure": "a calculated one from the Materials Project"}, "values": {"host_band_gap_eV": 2.67, "stable_charges": [0, -1], "transition_levels": [{"charges": "0/-1", "above_valence_band_eV": 0.86, "below_conduction_band_eV": 1.81}], "formation_energy_with_fermi_level_at_valence_band_top_eV": {"+1": 4.02, "0": 3.26, "-1": 4.12}, "formation_energy_with_fermi_level_in_mid_gap_eV": 2.78, "growth_for_these_energies": {"favours_the_defect": "most", "chemical_potentials_from_elements_at_0_K_eV": {"N": -1.03, "Se": -1.25}, "in_equilibrium_with": ["N₂ gas at 1000 K and 1 bar", "solid Ba₂In₂Se₅ from the Materials Project", "solid InSe from the Materials Project"]}, "unpaired_electrons": {"0": 1, "-1": 0}, "capture_of_a_carrier": {"charge_before": 0, "captures": "electron", "zero_phonon_line_eV": 1.81, "relaxation_energy_eV": 0.71, "mean_phonon_energy_meV": 19, "huang_rhys_factor": 37.0, "classical_barrier_to_nonradiative_capture_eV": 0.42, "emission_peak_if_radiative_eV": 1.1, "emission_width_at_300_K_eV": 0.46}}, "ground_state": {"method": "r²SCAN+rVV10", "program": "our DFT code", "energy_above_hull_meV_per_atom": 0, "magnetic_order": "none"}, "notes_on_the_results": {"notes": ["Charges from +1 to −1 were calculated, in a supercell of 56 atoms whose images lie 13.2 Å apart. There, at one mean-value k-point, away from Γ, VASP relaxed ten defect structures with PBEsol, and then, with r²SCAN+rVV10, the best at each charge that the defect held. A relaxation stops, often at its first step in the second functional, once it is predicted to gain under 4 meV more in the first or 8 meV in the second, and that gain is counted. One that runs out of steps may have up to 50 meV left. The size correction (after Kumagai and Oba) uses a static permittivity of 8.0 to 10.6 by axis. Of three sites it is on the one that is lowest at a charge of −1, by 0.09 and 0.48 eV in PBEsol. Its other charges were started only there, and on another site its levels may differ. Of the four sites that Se has, only three were calculated.", "Aligned by the mean electrostatic potential, HSE06's valence-band top lies 0.27 eV below r²SCAN+rVV10's, and its conduction-band bottom 0.19 eV above r²SCAN+rVV10's, whose gap is 2.21 eV with the supercell's settings. Unless it is said below, a deep level stays put while those edges move, so its depth changes by that edge's shift.", "At a charge of −1, it has 2 In at 2.09 to 2.12 Å and 2 Ba at 2.85 Å, where Se had 2 In at 2.55 to 2.63 Å and 2 Ba at 3.34 Å. At a charge of 0, with one unpaired electron and 83% of the atoms' spin on one N, it has 2 In at 2.15 to 2.19 Å and 2 Ba at 3.24 to 3.28 Å, where Se had 2 In at 2.55 to 2.63 Å and 2 Ba at 3.34 Å, and lies 0.3 Å off the site.", "At a charge of 0 the defect can capture an electron from the conduction-band bottom, which frees 1.81 eV. The atoms then move, by 6.3 amu^½ Å in mass-weighted distance, and give 0.71 eV to phonons, so the emission peaks at 1.10 eV. Of that relaxation, 0.13 eV is the correction for the cell's size, mostly for the ions' polarisation beyond it. The motion and its forces are only those within the cell. By the forces that set off that motion, the phonons' mean energy is 19 meV, and so the Huang–Rhys factor is 37. That makes the band 0.28 eV wide at half its height in the cold, and 0.46 eV at 300 K. The two states' parabolas cross 0.42 eV up, which is the classical barrier to capture without light. Any error in HSE06's gap passes into these energies. Stiff modes rule the phonons' mean energy, so the Huang–Rhys factor is a lower bound. In our tests in GaN, this method's emission peaks were 0.15 to 0.9 eV too low.", "At a charge of +1, where it isn't stable, the last carriers may be the band's own, which only so small a cell holds near the defect. Only the nearest neighbours are listed, so longer bonds may be left out. HSE06 often makes so wide a gap too narrow, by a few tenths of an eV or, in the widest, by over 2 eV, so levels may lie further from one edge or both than is given, and one just inside the true gap may be missed. The edges' error also passes into the formation energies of charged states, and of those with a shallow or localised carrier."]}, "run_times": {"this_property": ["Our DFT code, r²SCAN single point, 2 runs (56 atoms): 13 s (9 k-points) and 30 s (3×3×3 k-mesh) on 16 vCPUs (AMD EPYC).", "Our DFT code, r²SCAN single point with band energies, 3 runs (56 atoms): from 22 s (9 k-points, bands at 4 k-points) to 35 s (3×3×3 k-mesh, bands at 4 k-points) on 16 vCPUs (AMD EPYC), summing to 90 s.", "Our DFT code, HSE06 single point (56 atoms, 3 k-points): 6.6 min on 32 vCPUs (AMD EPYC).", "Our DFT code, r²SCAN DFPT Γ-point phonons, permittivity and Born charges with their ground state (56 atoms, 2×2×2 k-mesh, further k-points of its own for the field's response): 9.4 min on 16 vCPUs (AMD EPYC).", "pydefect, finite-size charge corrections, 12 runs: 2 to 3 s each on 4 vCPUs (AMD EPYC), summing to 26 s.", "Its runs, timed or not, include those on the perfect crystal, and any on an element, but not those behind its hull of competing phases."]}}